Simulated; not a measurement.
{"formula": "NdGaO3", "space_group": "Pnma", "property": "effective masses", "method": {"name": "r²SCAN without spin–orbit coupling or phonons, as the bare bands' conductivity masses, averaged over each edge's carriers at 300 K", "program": "Our DFT code and BoltzTraP2 26.3.1"}, "notes": ["A carrier's mass is the harmonic mean over directions.", "The distance to the next band is the least at one k-point, among the states within 0.1 eV of the edge.", "Real 4f levels, which are left out, can lie within the gap, and then take the place of a band edge.", "Coordinates of k are in the reciprocal axes of the conventional cell.", "The remaining notes are on the crystal's structure and ground state.", "Nd is calculated as trivalent, with its 4f electrons held in the core, so their moment and levels are left out. Its PAW file is pslibrary's, regenerated with an added f projector that was set by agreement with VASP.", "The gap in r²SCAN is usually too narrow, but the 4f levels that are left out, above all Pr's and Tb's, can really lie inside a wide gap, and make the real one narrower still."], "caution": "Some of these results are doubtful; see the notes after them.", "values": {"electron_mass_mₑ": 0.49, "electron_masses_by_direction_mₑ": {"along a": 0.4, "along b": 0.52, "along c": 0.56}, "electron_density_of_states_mass_mₑ": 0.48, "effective_density_of_conduction_states_at_300_K_per_cm3": 8.5e+18, "conduction_bottom_at": "Γ", "distance_to_the_next_conduction_band_eV": 0.88, "hole_mass_mₑ": 3.0, "hole_masses_by_direction_mₑ": {"along c": 2.8, "along a": 2.9, "along b": 3.5}, "hole_density_of_states_mass_mₑ": 5.8, "effective_density_of_valence_states_at_300_K_per_cm3": 3.5e+20, "valence_top_at": "zone-boundary point k = (0.5, 0, 0.5)", "distance_to_the_next_valence_band_eV": 0.0}, "structure": {"cell": {"a": 5.516, "b": 7.721, "c": 5.433}, "sites": [["Nd", "4c", 0.0445, 0.25, 0.4893], ["Ga", "4a", 0, 0, 0], ["O", "4c", 0.4823, 0.25, 0.5802], ["O", "8d", 0.2117, 0.543, 0.7126]], "relaxed_in": "r²SCAN", "starting_structure": "a measured one from the Crystallography Open Database"}, "ground_state": {"method": "r²SCAN", "program": "our DFT code", "energy_above_hull_meV_per_atom": 0, "magnetic_order_without_4f_moments": "none"}, "notes_on_the_results": {"notes": ["Two bands meet at the valence top.", "The remaining notes are on the crystal's structure and ground state.", "Learned potentials relaxed some other structures of this formula and put them higher, and DFT didn't calculate them, so one may still be lower."], "on_the_method": {"known_error": "We have no test on bands as narrow as its holes', whose masses depend strongly on the functional, and whose real carriers often hop as small polarons."}}, "run_times": {"this_property": ["Our DFT code, r²SCAN single point with band energies, 6 runs (20 atoms, 36 k-points): from 11 s (bands at 54 k-points) to 24 s (bands at 279 k-points) on 16 vCPUs (AMD EPYC), summing to 95 s.", "BoltzTraP2, band interpolation and Boltzmann transport (20 atoms, 9 bands, 687 irreducible k-points): 28 s on 4 vCPUs (Intel Xeon).", "Together these used 27 vCPU-minutes."]}}